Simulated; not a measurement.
{"formula": "LiPd6Bi", "space_group": "P4/mmm", "property": "electric field gradients and quadrupole couplings", "method": {"name": "r²SCAN", "program": "our DFT code", "known_error": "In our tests on 74 crystals, 83 quadrupole couplings of various elements lay typically 10% from the measured ones, and within 25% four times in five, though small ones can be far off."}, "notes": ["The gradients are for atoms at rest. Vzz is the tensor's principal value of largest size. A coupling is the size of eQVzz/h, for the isotope's tabulated quadrupole moment Q (Stone, IAEA, INDC(NDS)-0833, 2021, and for Bi arXiv:2503.19488). A site's number counts its element's sites in the structure's order. The gradients are calculated with harder PAW data than usual, which can change the gradients at elements other than Bi by about a tenth.", "Spin–orbit coupling is left out, which can move the gradients at and beside Bi. In our tests it moved some heavy elements' by next to nothing, and Bi's in Bi₂Se₃ by over half."], "caution": "Some of these results are doubtful; see the notes after them.", "values": {"sites": {"Li": {"Vzz_1e21_V_per_m2": -0.02}, "Pd1": {"Vzz_1e21_V_per_m2": -6.51, "asymmetry": 0.68, "isotope": "105Pd", "quadrupole_coupling_size_MHz": 104, "highest_NQR_line_MHz": 29.0}, "Pd2": {"Vzz_1e21_V_per_m2": -5.66, "asymmetry": 0.25, "isotope": "105Pd", "quadrupole_coupling_size_MHz": 90.4, "highest_NQR_line_MHz": 26.8}, "Bi": {"Vzz_1e21_V_per_m2": 8.23, "asymmetry": 0.0, "Vzz_axis": "along c", "isotope": "209Bi", "quadrupole_coupling_size_MHz": 84.0, "highest_NQR_line_MHz": 14.0}}}, "structure": {"cell": {"a": 5.598, "c": 4.044}, "sites": [["Li", "1a", 0, 0, 0], ["Pd", "2f", 0, 0.5, 0], ["Pd", "4k", 0.2437, 0.2437, 0.5], ["Bi", "1c", 0.5, 0.5, 0]], "relaxed_in": "r²SCAN", "starting_structure": "a calculated one from the Alexandria database"}, "ground_state": {"method": "r²SCAN", "program": "our DFT code", "energy_above_hull_meV_per_atom": 22, "magnetic_order": "none"}, "notes_on_the_results": {"notes": ["By Löwdin's projections, Bi's p orbital along the axis of Vzz holds 0.96 electrons, and the two across it 0.99 each on average. These counts move charge from anions to cations, so they compare only between sites with like neighbours, and to about 0.03 electron. In our tests an imbalance of under 0.2 electron followed the gradient poorly.", "The gradient at Pd1 and Pd2 is what is left of large parts that cancel. In our repeats of gradients over 0.3 × 10²¹ V/m² that passed our other checks, our DFT code's and VASP's sizes differed by over a quarter at 3 of 36 sites of Pd and 12 of 55 of Pt.", "At Li, Pd1 and Pd2, a coarser mesh of k-points may change the gradient by up to a quarter, or by 0.04 × 10²¹ V/m² where it is small.", "At Li the asymmetry comes out as 0.00, and 7Li's coupling and highest NQR line as 0.021 and 0.011 MHz. Only Vzz is given as a value, and it shows only that the gradient is near zero, since in a metal so small a one may be mostly the k-mesh's noise."]}, "run_times": {"this_property": ["Our DFT code, r²SCAN single point with electric field gradients (8 atoms, 3,146 k-points, 800 eV cutoff): 58 s on 16 vCPUs (Intel Xeon).", "Our DFT code, r²SCAN single point with electric field gradients (8 atoms, 1,408 k-points, 800 eV cutoff): 1.9 min on 4 vCPUs (Intel Xeon).", "Our DFT code, r²SCAN single point (8 atoms, 686 k-points): 22 s on 4 vCPUs (Intel Xeon).", "Together these used 25 vCPU-minutes."]}}